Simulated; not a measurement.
{"title": "Diffusion of Na through IrSi, by Si vacancies", "series": ["Guests in IrSi, on the Si site", "Na in silicides, on a non-metal's site"], "method": "Plane-wave PAW DFT in our DFT code, in a neutral periodic cell of the ideal crystal, of fixed size, at 0 K, with no zero-point energy or spin–orbit coupling. The learned potential PET-OMat-S 1.0 proposed starting structures, and gives none of the values. r²SCAN relaxed them with quicker settings: a 2×2×2 k-mesh, a smearing of 0.2 eV, coarser grids, larger cores for a host's late metals, and plane waves that fade out around 390 eV. r²SCAN's energies are single points at those structures, on a 6×6×5 mesh (interpolated from a coarser one) with that cutoff at 570 eV and a search for lower electronic and magnetic states, and are extrapolated from a smearing of 0.1 eV to none. PBEsol, RPBE and optB86b-vdW gave single points on the coarse mesh, with spin only where r²SCAN has moments and with those structures stretched to each one's own lattice, and take r²SCAN's correction for the mesh.", "search": "The potential found 21 forms and tried 84 paths between them. r²SCAN then made 20 relaxations, screened the saddles that could matter by single points, and made 12 climbing-image elastic bands, from bent starts. No saddle's vibrations were calculated. The search allows one vacancy, within 4.9 Å of the guest, and at most one host atom on a wrong site, so it leaves out clusters of vacancies. This is diffusion through the perfect lattice, while in a real film grain boundaries are often much faster.", "definitions": "The migration barrier is the highest saddle of the lowest path found on which the guest can travel without end, over the defect's lowest form. The pair has to travel as a whole, so the vacancy must also get round the guest, or leave it and come back. A binding energy is positive where the two attract. The activation energies are the highest saddle over the lone guest on its site, with and without the cost of making the vacancy, and hold at low temperature while few guests are paired. But where a vacancy costs less than the binding energy, most guests on these sites are paired in equilibrium, so the one with equilibrium vacancies counts from the pair, and equals the migration barrier. Clusters aren't allowed for. A guest that prefers another sort of site has to pay that difference too. A removed host atom goes to a reservoir at either of two limits. Each is where the host meets that pure element (face-centred cubic Ir; diamond-cubic Si) or, if that comes first, where the other element's vacancies cost nothing. Each method has its own limits, which are named as in r²SCAN. These are outer bounds, which ignore antisites, the host's other compounds and any that the guest would form. A relaxation volume is by how much the defect would swell the crystal at a fixed shape (which the bulk modulus also assumes), and directions are on the conventional cell's three axes.", "known_errors": "Against measurements, the main method's activation energies with equilibrium vacancies, taken at a pure element's chemical potential or midway between the two and not at these records' narrower limits, were 51% off on average (2.25 eV, and at worst 101% too high, for Mo in MoSi₂) for 10 cases in TiC, ZrC, NbC, NiAl, MoSi₂, TiSi₂, CoSi₂ and TiN, and 9 were too high. That misses our mark for the values. The other functionals erred alike. The cell's size and the search's limits explain a part. The rest, which wasn't tested, is probably that real samples are off stoichiometry, and diffuse by clusters of defects or along boundaries. So diffusion in a real film may be many decades faster. The barrier wasn't checked apart from the other terms. In tests, a final mesh 1.6 times as dense moved 9 barriers by 0.01 eV on average (0.4% of their size, and 0.03 eV at most), and 21 vacancies' formation energies by 0.03 eV on average (1.4% of their size, and 0.13 eV at most). Cells of twice the size moved 14 barriers by 0.09 eV on average (3.0% of their size, and 0.39 eV at most), and 12 vacancies' formation energies by 0.07 eV on average (2.3% of their size, and 0.29 eV at most). VASP in our DFT code's place moved 7 barriers by 0.01 eV on average (0.3% of their size, and 0.02 eV at most), and 4 vacancies' formation energies by 0.01 eV on average (0.3% of their size, and 0.02 eV at most). The search can miss a lower path or form. Of 53 routes that a test searched again, twice as hard and with other potentials, 4 ended with a saddle or a resting form over 0.1 eV lower, and 2 with one that much higher, by up to 23% of the barrier. Binding energies are less sure in proportion. The denser mesh moved 7 of them by 0.03 eV on average (9% of their size, and 0.06 eV at most), and the larger cells moved 10 by 0.04 eV (10%, and 0.14 eV at most).", "doubts": ["Some of these results are doubtful; see the notes after them."], "host": {"name": "IrSi", "structure": "MnP type", "space_group": "Pnma (62)", "r²SCAN lattice constants, Å": [5.54, 3.259, 6.265], "r²SCAN bulk modulus, GPa": 242, "supercell": "96 sites, at least 11.61 Å from their images", "formation energy, eV per atom": {"r²SCAN": -0.73, "PBEsol": -0.73, "RPBE": -0.66, "optB86b-vdW": -0.65}, "r²SCAN mean Bader charges, e": {"Ir": -1.32, "Si": 1.32}, "r²SCAN chemical potentials, in eV from the pure elements'": {"Ir-rich": {"Ir": 0.0, "Si": -1.46}, "Si-rich": {"Ir": -1.46, "Si": 0.0}}}, "values": {"migration barrier, eV": {"r²SCAN": 1.91, "PBEsol": 1.85, "RPBE": 1.82, "optB86b-vdW": 1.97}, "vacancy's formation energy, eV": {"against pure Si": {"PBEsol": 3.62, "RPBE": 3.24, "optB86b-vdW": 3.47}, "Ir-rich": {"PBEsol": 2.17, "RPBE": 1.91, "optB86b-vdW": 2.17}, "Si-rich": {"PBEsol": 3.62, "RPBE": 3.24, "optB86b-vdW": 3.47}}, "activation energy with equilibrium vacancies, eV": {"Ir-rich": {"PBEsol": 3.07, "RPBE": 2.63, "optB86b-vdW": 2.99}, "Si-rich": {"r²SCAN": 4.33, "PBEsol": 4.52, "RPBE": 3.95, "optB86b-vdW": 4.28}}, "binding energy of the lowest pair, eV": {"r²SCAN": 1.1, "PBEsol": 0.96, "RPBE": 1.11, "optB86b-vdW": 1.16}, "activation energy at a fixed concentration of vacancies, eV": {"r²SCAN": 0.81, "PBEsol": 0.9, "RPBE": 0.72, "optB86b-vdW": 0.82}, "r²SCAN binding energy of a pair 4.87 Å apart, partly with the quicker settings, eV": 0.24, "the path's highest hop that moves the guest": {"in which": "the guest moves 1.98 Å", "its top over the lowest pair, eV": {"r²SCAN": 0.69, "PBEsol": 0.62, "RPBE": 0.64, "optB86b-vdW": 0.78}}, "directions": "That barrier is for travel along [0 1 0] or any equivalent. A vacancy that goes further than 4.9 Å from the guest wasn't tried, and might open more directions at that barrier.", "migration barrier within the (0 0 1) plane or any equivalent (an upper bound), eV": {"r²SCAN": 2.27, "PBEsol": 2.35, "RPBE": 2.17, "optB86b-vdW": 2.34}, "migration barrier in all three dimensions (an upper bound), eV": {"r²SCAN": 2.56, "PBEsol": 2.66, "RPBE": 2.41, "optB86b-vdW": 2.56}}, "rates": {"about": "Each is log₁₀ of a rate in s⁻¹, as ν exp(−E/kT) with that functional's energy. ν is 9.1 THz, the frequency in a sine-shaped well of the limiting hop's r²SCAN height, length and mass. That leaves out the entropy and the number of equivalent hops, which can add two or more decades, and an error of 0.1 eV is 0.75 decades at 400 °C.", "one pair's passages over the highest saddle": {"100 °C": {"r²SCAN": -12.8, "PBEsol": -12.1, "RPBE": -11.7, "optB86b-vdW": -13.7}, "400 °C": {"r²SCAN": -1.3, "PBEsol": -0.9, "RPBE": -0.7, "optB86b-vdW": -1.8}, "800 °C": {"r²SCAN": 4.0, "PBEsol": 4.3, "RPBE": 4.4, "optB86b-vdW": 3.7}}}, "the lowest form, in r²SCAN": {"form": "The guest lies off the sites, 1.11 Å from the nearest. Empty or shared sites: Si (1.1 Å from the guest), Ir (1.3 Å from the guest), Si (3.8 Å from the guest). An atom of Ir (3.1 Å from the guest) lies off the sites, 2.3 Å from an atom of Si.", "guest's nearest atoms' distances, Å": {"Ir": [2.66, 2.67, 2.67, 3.08, 3.26, 3.29], "Si": [3.05, 3.06, 3.13, 3.15, 3.19, 3.2, 3.38, 3.41, 3.42]}, "guest's Bader charge, e": 0.8, "guest's Bader volume, Å³": 7.5, "guest's moment, μB": 0.0, "relaxation volume, Å³": -0.2, "atoms around the guest (x y z from it, Å)": "Ir -1.87 -0.01 -1.89; Ir 0.90 1.88 1.67; Ir 0.91 -1.89 1.65; Si -0.14 1.74 -2.50; Si -0.14 -1.77 -2.49; Ir 1.33 -0.02 -2.78; Si 2.63 1.70 -0.09; Si 2.64 -1.72 -0.10; Si -2.83 1.46 -0.09; Si -2.83 -1.49 -0.11; Ir -1.92 -1.53 2.14; Ir -1.92 1.55 2.18; Si -0.91 3.18 0.69; Si -0.92 -3.21 0.70; Si 1.82 -0.01 2.89"}, "the highest saddle, in r²SCAN": {"on a hop in which": "an atom of Si moves 1.68 Å", "that atom's nearest atoms' distances, Å": {"Ir": [2.34, 2.4, 2.41, 2.43, 2.85], "Na": [2.51], "Si": [2.83]}, "guest's nearest atoms' distances, Å": {"Si": [2.51, 2.99, 3.24], "Ir": [2.52, 2.54, 2.65, 2.68, 2.76, 2.81]}, "guest's Bader charge, e": 0.75, "guest's Bader volume, Å³": 6.5, "guest's moment, μB": 0.0, "relaxation volume, Å³": 4.9, "atoms around the guest (x y z from it, Å)": "Si -2.40 0.63 -0.34; Ir 1.57 0.22 -1.95; Ir 1.48 -1.79 1.02; Ir 1.47 2.00 0.95; Ir -1.38 -1.61 1.64; Ir -1.40 1.82 1.53; Ir -1.35 0.21 -2.45; Si -0.39 -2.97 -0.08; Si 2.35 0.12 2.22; Si -0.37 3.24 -0.10"}, "path": {"about": "Energies here are r²SCAN's with the quicker settings, over form A, which is the lowest with the final ones. These hops can be repeated without end, and each round advances the guest by 1.63 Å along [0 1 0] on average.", "forms": {"A": {"energy, eV": 0.0, "form": "The guest lies off the sites, 1.11 Å from the nearest. Empty or shared sites: Si (1.1 Å from the guest), Ir (1.3 Å from the guest), Si (3.8 Å from the guest). An atom of Ir (3.1 Å from the guest) lies off the sites, 2.3 Å from an atom of Si."}, "B": {"energy, eV": 0.48, "form": "The guest is on a site of Si, 0.39 Å from its centre. Empty site: Si (2.3 Å from the guest)."}, "C": {"energy, eV": 1.72, "form": "The guest is on a site of Si, 0.41 Å from its centre. Empty or shared sites: Si (3.0 Å from the guest), Si (3.0 Å from the guest). An atom of Si (2.5 Å from the guest) lies off the sites, 2.37 Å from an atom of Ir."}}, "hops": [{"from": "B", "to": "C", "in which": "an atom of Si moves 1.68 Å", "top, eV": 1.83}, {"from": "C", "to": "B", "in which": "an atom of Si moves 1.68 Å", "top, eV": 1.83}, {"from": "B", "to": "B", "in which": "the guest moves 1.98 Å", "top, eV": 0.66}]}, "notes_on_the_results": {"doubts": ["In r²SCAN the guest and a vacancy on the Si sites still attract by 0.24 eV when 4.87 Å apart. If that comes from the cell's size, that site's solution, binding and activation energies are off by up to as much.", "A host atom's hop limits the path, and atoms can take wrong sites well under its top. Cycles with two host atoms on wrong sites weren't tried, so the barrier is an upper bound.", "The host's atoms are arranged otherwise in the lowest pair than round the lone vacancy. The other methods take r²SCAN's choice for each, which may itself make their binding energies differ."]}, "run_times": ["r²SCAN relaxation of the perfect supercell, in our DFT code (96 atoms): 40 s on 16 vCPUs (AMD EPYC).", "r²SCAN single points at the full cutoff, on the fine mesh with a search for lower electronic states, and on the coarse mesh, in our DFT code, 12 runs (95 to 96 atoms): 29 to 37 s each on one H100.", "single points in PBEsol, RPBE, optB86b-vdW, in our DFT code, 4 runs (95 to 96 atoms): 10 to 44 s each on one H100.", "relaxations of a reference crystal or molecule in each functional, in our DFT code, 8 runs (1 to 8 atoms): 8 to 105 s each on 8 vCPUs (AMD EPYC).", "a search for forms and paths with the learned potential PET-OMat-S 1.0, which only proposes structures (95 atoms): 641 s on 8 vCPUs (AMD EPYC).", "a stretch of the search for the lowest path, which is many r²SCAN relaxations and elastic bands, in our DFT code (95 atoms): 221 s on one H100.", "a search for single sites' forms with the learned potential PET-OMat-S 1.0, which only proposes structures, 2 runs (95 to 96 atoms): 68 to 325 s each on 4 vCPUs (AMD EPYC).", "r²SCAN relaxations of one site, in our DFT code, 2 runs (95 to 96 atoms): 65 to 155 s each on 8 vCPUs (AMD EPYC, AMD EPYC 9755)."]}